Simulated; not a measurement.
{"formula": "GeSiSe3", "space_group": "C2/m", "property": "point defect", "of": {"defect": "Se on Si's site"}, "method": {"name": "r²SCAN+rVV10 supercell at one k-point, searched from several starting structures in PBEsol, corrected for its size, and set against HSE06's band edges", "program": "VASP 6.6.1, with our DFT code for the band edges and the permittivity, and pydefect 0.10.1 for the correction", "known_error": "This sort of defect wasn't checked systematically, but donors' levels deeper than 0.1 eV were 0.4 eV from measured ones on average, and anion vacancies' 0.6 eV, and localised holes were up to 0.8 eV too deep; formation energies were 0.5 eV off for Schottky and Frenkel pairs, nearly all in halides, and a like calculation of neutral oxygen vacancies was 0.8 eV off."}, "notes": ["Charges from +2 to −2 were calculated, in a supercell of 50 atoms whose images lie 10.9 Å apart. There, at one mean-value k-point, away from Γ, VASP relaxed 19 defect structures with PBEsol, and then, with r²SCAN+rVV10, the best at each charge that the defect held. A relaxation stops, often at its first step in the second functional, once it is predicted to gain under 4 meV more in the first or 8 meV in the second, and that gain is counted. One that runs out of steps may have up to 50 meV left. The size correction (after Kumagai and Oba) uses a static permittivity of 7.3 to 11.8 by axis."], "caution": "Some of these results are doubtful; see the notes after them.", "structure": {"cell": {"a": 11.943, "b": 3.627, "c": 11.646, "beta": 91.08}, "sites": [["Ge", "4i", 0.101, 0, 0.1245], ["Si", "4i", 0.3911, 0, 0.296], ["Se", "4i", 0.1478, 0, 0.5868], ["Se", "4i", 0.312, 0, 0.1205], ["Se", "4i", 0.4155, 0, 0.7193]], "relaxed_in": "r²SCAN+rVV10", "starting_structure": "a calculated one from the Alexandria database"}, "values": {"host_band_gap_eV": 1.54, "stable_charges": [0, -1, -2], "further_charges_may_be_stable": true, "transition_levels": [{"charges": "0/-1", "above_valence_band_eV": null, "below_conduction_band_eV": null}, {"charges": "-1/-2", "above_valence_band_eV": 0.71, "below_conduction_band_eV": 0.83, "kind": "hole localised at the defect"}], "formation_energy_with_fermi_level_at_valence_band_top_eV": {"0": 2.51, "-1": 2.96, "-2": 3.67}, "formation_energy_with_fermi_level_in_mid_gap_eV": 2.13, "growth_for_these_energies": {"favours_the_defect": "most", "chemical_potentials_from_elements_at_0_K_eV": {"Se": -0.42, "Si": -0.68}, "in_equilibrium_with": ["the phases into which the crystal would decompose, in its place", "solid GeSe from Alexandria", "solid SiSe₂ (structure by analogy)", "solid GeSe₂ from the Materials Project"]}, "opposite_growth": {"chemical_potentials_from_elements_at_0_K_eV": {"Se": -0.48, "Si": -0.54}, "in_equilibrium_with": ["the phases into which the crystal would decompose, in its place", "elemental Ge", "solid GeSe from Alexandria", "solid SiSe₂ (structure by analogy)"], "adds_to_formation_energy_eV": 0.2}, "unpaired_electrons": {"0": 0, "-1": 1, "-2": 0}, "capture_of_a_carrier": {"charge_before": -1, "captures": "electron", "zero_phonon_line_eV": 0.83, "relaxation_energy_eV": 0.36, "mean_phonon_energy_meV": 30, "huang_rhys_factor": 11.7, "classical_barrier_to_nonradiative_capture_eV": 0.15, "emission_peak_if_radiative_eV": 0.47, "emission_width_at_300_K_eV": 0.34}}, "ground_state": {"method": "r²SCAN+rVV10", "program": "our DFT code", "energy_above_hull_meV_per_atom": 63, "magnetic_order": "none"}, "notes_on_the_results": {"notes": ["Aligned by the mean electrostatic potential, HSE06's valence-band top lies 0.28 eV below r²SCAN+rVV10's, and its conduction-band bottom 0.21 eV above r²SCAN+rVV10's, whose gap is 1.05 eV with the supercell's settings. Unless it is said below, a deep level stays put while those edges move, so its depth changes by that edge's shift.", "The level (0/−1) isn't settled, since if the localised hole comes out too deep, it comes out too near the valence band. The crossing (0/−2) doesn't depend on that, and lies 0.58 eV above the valence-band top. At the level (−1/−2) the hole is localised on a pair of Se that were 3.48 Å apart. Its energy is taken from the orbital that it empties, in the distorted cell with that orbital filled, since r²SCAN would spread it out, and moves with the valence-band top from r²SCAN to HSE06.", "At a charge of 0, it has 4 Se at 2.40 to 2.74 Å, where Si had 4 Se at 2.24 to 2.32 Å. At a charge of −2, it has 3 Se at 2.44 to 2.71 Å, where Si had 4 Se at 2.24 to 2.32 Å (of which 1 Se is now 3.48 Å away), and lies 0.8 Å off the site. At a charge of −1 the defect has the localised hole. It is shared by two Se, which close from 3.48 to 3.18 Å and hold 44% and 24% of its orbital.", "These energies put the crystal 63 meV per atom above its competing phases of other formulas, so it is taken as level with them, which narrows the chemical potentials' range or fixes them.", "At a charge of −1 the defect can capture an electron from the conduction-band bottom, which frees 0.83 eV. The atoms then move, by 4.2 amu^½ Å in mass-weighted distance, and give 0.36 eV to phonons, so the emission peaks at 0.47 eV. Of that relaxation, 0.09 eV is the correction for the cell's size, mostly for the ions' polarisation beyond it. The motion and its forces are only those within the cell. By the forces that set off that motion, the phonons' mean energy is 30 meV, and so the Huang–Rhys factor is 12. That makes the band 0.25 eV wide at half its height in the cold, and 0.34 eV at 300 K. The two states' parabolas cross 0.15 eV up, which is the classical barrier to capture without light. Any error in HSE06's gap passes into these energies. Stiff modes rule the phonons' mean energy, so the Huang–Rhys factor is a lower bound. In our tests in GaN, this method's emission peaks were 0.15 to 0.9 eV too low.", "At a charge of +2 at least one starting structure didn't settle, or rearranged the whole cell, and is left out.", "By a count of its electrons it could be a donor, but no run at a positive charge gave a state that is counted. r²SCAN's valence band lies above HSE06's, and may cover a donor level. So any level near that band may be wrong, and a positive charge may be stable.", "These numbers aren't settled, and are only for information. Counted from the valence-band top, the runs put the level (0/−1) at 0.45 eV.", "No growth is in equilibrium with so unstable a crystal. Its own atoms' chemical potentials are on average 0.06 eV higher than those that are used, and one element's may be many times that, which would shift the formation energies, but not the levels.", "The charge −1 is stable by only 0.13 eV, which is within this method's error, so it may not be stable at all. Only the nearest neighbours are listed, so longer bonds may be left out.", "The remaining notes are on the crystal's structure and ground state.", "At its size, the gap in r²SCAN+rVV10 is typically 20 to 40% too narrow, by our tests, and can be under half the real one."]}, "run_times": {"this_property": ["Our DFT code, r²SCAN single point, 2 runs (10 atoms): 9 s (48 k-points) and 18 s (160 k-points) on 4 vCPUs (Intel Xeon 6975P-C).", "Our DFT code, r²SCAN single point with band energies, 3 runs (10 atoms, 48 k-points): from 9 s (bands at 10 k-points) to 17 s (bands at 31 k-points) on 4 vCPUs (Intel Xeon), summing to 42 s.", "Our DFT code, HSE06 single point with band energies (10 atoms, 96 k-points, bands at 2 k-points): 35 min on 16 vCPUs (AMD EPYC).", "Our DFT code, r²SCAN single point with band energies (10 atoms, 96 k-points, bands at 4 k-points): 15 s on 4 vCPUs (AMD EPYC).", "Our DFT code, r²SCAN DFPT Γ-point phonons, permittivity and Born charges with their ground state (10 atoms, 96 k-points, 324-point k-mesh for the density and further k-points of its own for the field's response): 1.9 min on 16 vCPUs (AMD EPYC).", "pydefect, finite-size charge corrections, 22 runs: 2 to 4 s each on 4 vCPUs, summing to 58 s.", "Its runs, timed or not, include those on the perfect crystal, and any on an element, but not those behind its hull of competing phases."]}}